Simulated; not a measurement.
{"formula": "Ca2MnZrO6", "space_group": "P2_1/c", "property": "dielectric response", "method": {"name": "r²SCAN+U (U = 1.7 eV on Mn) finite displacements for the vibrations and the Born charges, by forces and Berry phases, and HSE06 perturbation theory for the electronic permittivity, at 0 K, in its magnetic order", "program": "dft", "known_error": "In our tests of this method on magnetic insulators in which HSE06 gave a value, most of them with a U, the electronic permittivity was typically 5% from the measured one (12 crystals, whose mean errors reached 10%), and the static one typically 7% (15, many measured at room temperature, whose mean errors reached 21%)."}, "notes": ["Perturbation theory here doesn't take r²SCAN with spin, so the electronic permittivity is HSE06's, on the same structure.", "The indices and the reflectance, at normal incidence, hold well below the gap and above the vibrations, and the polarisability is by Clausius and Mossotti's relation. A single permittivity is a mean over directions, and the single index and the reflectance follow from the mean electronic permittivity. The principal indices are listed lowest first, and the birefringence is their spread.", "Tensors have x along a and y in the plane of a and b, and a Born tensor is that of the atom at its site's listed position, with a row for each direction of the field. An element's sites are numbered in the structure's order.", "The listed frequencies are harmonic, at Γ and transverse, with each degenerate set given once. Stability away from Γ wasn't calculated.", "The remaining notes are on the crystal's structure and ground state.", "In our tests on oxides, the gap in r²SCAN with a U missed measured ones by 0.5 eV on average, and was about as often too wide as too narrow.", "r²SCAN+U can choose the wrong magnetic order, or give one to a crystal that really has none."], "caution": "The crystal's structure or ground state is in some doubt; see the notes after the results.", "structure": {"cell": {"a": 5.425, "b": 5.532, "c": 9.414, "beta": 124.82}, "sites": [["Ca", "4e", 0.2381, 0.0454, 0.749], ["Mn", "2a", 0, 0, 0], ["Zr", "2d", 0.5, 0, 0.5], ["O", "4e", 0.1495, 0.2181, 0.4552], ["O", "4e", 0.2372, 0.6978, 0.4557], ["O", "4e", 0.3231, 0.0241, 0.2384]], "relaxed_in": "r²SCAN+U (U = 1.7 eV on Mn)", "starting_structure": "a calculated one from the Alexandria database"}, "values": {"static_permittivity": 24.6, "electronic_permittivity": 4.97, "ionic_permittivity": 19.7, "refractive_index": 2.23, "principal_refractive_indices": [2.221, 2.225, 2.24], "birefringence": 0.019, "reflectance_below_the_gap": 0.145, "electronic_polarisability_Å3_per_formula_unit": 15.8, "static_permittivity_tensor": [[24.0, 0, 0.4], [0, 24.2, 0], [0.4, 0, 25.7]], "electronic_permittivity_tensor": [[4.93, 0, 0.01], [0, 5.02, 0], [0.01, 0, 4.95]], "born_charges_e": [{"site": "Ca", "mean": 2.42, "tensor": [[2.46, 0.13, -0.05], [0.2, 2.42, -0.03], [0.02, -0.06, 2.39]]}, {"site": "Mn", "mean": 4.86, "tensor": [[4.8, 0.36, -0.52], [-0.3, 4.94, 0.07], [0.46, 0.16, 4.86]]}, {"site": "Zr", "mean": 6.51, "tensor": [[6.47, 0.64, 0.94], [-0.56, 6.56, -0.05], [-0.73, -0.27, 6.5]]}, {"site": "O1", "mean": -2.69, "tensor": [[-3.08, 1.45, 0], [1.58, -3.33, -0.11], [0.08, -0.14, -1.66]]}, {"site": "O2", "mean": -2.71, "tensor": [[-3.21, -1.55, -0.01], [-1.5, -3.26, -0.07], [0.09, -0.03, -1.68]]}, {"site": "O3", "mean": -2.7, "tensor": [[-1.8, 0, -0.15], [0.13, -1.59, -0.06], [-0.05, 0.03, -4.73]]}], "infrared_active_frequencies_cm-1": [119, 131, 154, 166, 185, 193, 194, 213, 222, 249, 262, 269, 273, 275, 294, 305, 321, 324, 331, 349, 388, 410, 415, 418, 459, 463, 494, 506, 524, 527, 532, 534, 544], "permittivity_that_each_adds": [0.02, 0.28, 0.16, 1.44, 0.24, 0.01, 0.87, 0.95, 1.16, 0.6, 3.15, 2.78, 0.42, 1.32, 0.19, 0.18, 0.14, 0.44, 0.3, 0.39, 0.03, 0.6, 0.77, 0.9, 0.01, 0.07, 0.01, 0.0, 0.62, 0.18, 0.0, 0.82, 0.62], "other_optical_frequencies_cm-1": [153, 170, 182, 195, 196, 203, 226, 233, 253, 278, 309, 329, 358, 382, 441, 444, 450, 477, 579, 583, 586, 731, 754, 780], "highest_polar_longitudinal_frequency_cm-1": 769}, "ground_state": {"method": "r²SCAN+U", "program": "dft", "energy_above_hull_meV_per_atom": 3, "magnetic_order": "antiferromagnetic"}, "notes_on_the_results": {"notes": ["Of the 19.7 that the ions add to the mean permittivity, 3.15 comes from the vibration at 262 cm⁻¹ (kinetic energy 55% Zr and 38% O) and 2.78 from that at 269 cm⁻¹ (48% Zr and 40% O). The lowest vibration that adds 0.1 or more is at 131 cm⁻¹ (54% Zr, 27% Ca and 14% O), and adds 0.28. The polar vibrations' mean frequency, weighted by what each adds and taken over inverse squares, is 254 cm⁻¹.", "The lowest optical vibration's kinetic energy is 44% Zr, 28% Ca and 20% O, and the highest one's 100% O.", "The structure's symmetry forbids piezoelectricity.", "For comparison, the crystal was relaxed again and calculated wholly in PBEsol, with a U of 3.9 eV on Mn. Its volume there is 1.0% smaller. Its gap on the k-mesh is then 2.07 eV. That gives a mean electronic permittivity of 6.03 and a static one of 25.0, with the lowest vibration at 115 cm⁻¹. That relaxation, and any run in PBEsol with phonons or Berry phases, count in this record's times, but not in its values.", "The remaining notes are on the crystal's structure and ground state.", "In rougher runs, whose k-points may differ, another magnetic order lies only 1.2 meV per Mn above the one that is given, and has a gap in r²SCAN+U that is about 0.3 eV wider."]}, "run_times": {"this_property": ["r²SCAN+U finite-difference Γ-point phonons with their ground state (20 atoms, 72 k-points, spin-polarised): 25 min on 16 vCPUs (Intel Xeon).", "r²SCAN+U single point with Berry-phase polarisation, 31 runs (20 atoms, 144 k-points, spin-polarised): 20 to 72 s each on 16 vCPUs, summing to 28 min.", "HSE06 single point (20 atoms, 24 k-points, spin-polarised): 55 s on 16 vCPUs (Intel Xeon).", "HSE06 DFPT permittivity and Born charges with their ground state (20 atoms, 24 k-points, further k-points of its own for the field's response, spin-polarised): 28 min on 32 vCPUs (Intel Xeon).", "PBEsol+U single point (20 atoms, 36 k-points, spin-polarised): 38 s on 4 vCPUs (Intel Xeon).", "PBEsol+U single point (20 atoms, 200 k-points, spin-polarised): 41 s on 16 vCPUs (Intel Xeon).", "PBEsol+U relaxation (20 atoms, 36 k-points, spin-polarised, 5 steps): 37 s on 16 vCPUs (Intel Xeon).", "PBEsol+U single point with band energies, 3 runs (20 atoms, 200 k-points, spin-polarised): from 33 s (bands at 67 k-points) to 1.7 min (bands at 154 k-points) on 16 vCPUs (Intel Xeon), summing to 2.9 min.", "PBEsol+U DFPT Γ-point phonons, permittivity and Born charges with their ground state (20 atoms, 72 k-points, further k-points of its own for the field's response, spin-polarised): 7.5 min on 16 vCPUs (Intel Xeon).", "Together these used 32 vCPU-hours."]}}